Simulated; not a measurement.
{"formula": "KMgInCl4", "space_group": "P2_1/m", "property": "refractive index and optical absorption", "method": {"name": "r²SCAN+rVV10 by independent particles, moved to HSE06's gap, without excitons, local fields, phonons or spin–orbit coupling", "program": "dft", "known_error": "In our tests on 54 crystals with direct gaps over 1.2 eV, it missed the refractive index measured below the gap by 3% on average, while Abbe numbers were about a quarter too high, and absorption near the edge was often only half the measured."}, "notes": ["The onsets rest on HSE06's gap, which is too narrow in such halides, and leave out excitons, which lower a real edge and so take back part of that error. In our tests on five, that gap lay from 1.5 eV under the measured edge of absorption to 0.3 above it.", "Coordinates of k are in the reciprocal axes of the conventional cell.", "The remaining notes are on the crystal's structure and ground state.", "The gap of a halide in r²SCAN+rVV10 is typically 25 to 35% too narrow, by our tests."], "structure": {"cell": {"a": 7.033, "b": 6.979, "c": 8.707, "beta": 109.08}, "sites": [["K", "2e", 0.2121, 0.25, 0.0475], ["Mg", "2e", 0.7801, 0.25, 0.2086], ["In", "2e", 0.2781, 0.25, 0.5654], ["Cl", "2e", 0.597, 0.25, 0.933], ["Cl", "2e", 0.5753, 0.25, 0.3693], ["Cl", "4f", -0.0075, 0.4965, 0.7362]], "relaxed_in": "r²SCAN+rVV10", "starting_structure": "a calculated one from the Alexandria database"}, "values": {"refractive_index_at_long_wavelengths": 1.77, "electronic_permittivity": 3.12, "refractive_index_at_589_nm": 1.81, "refractive_index_at_589_nm_by_polarisation": {"along b": 1.8, "nearly perpendicular to the bc plane": 1.8, "at 8° from c": 1.83}, "birefringence_at_long_wavelengths": 0.025, "birefringence_at_589_nm": 0.025, "abbe_number": 24, "onset_of_direct_absorption_at_1_per_μm_eV": 4.86, "onset_above_band_gap_eV": 0.22, "onset_of_direct_absorption_at_10_per_μm_eV": 4.9, "direct_absorption_at_589_nm_per_μm": 0, "efficiency_of_an_ideal_solar_cell_0.5_μm_thick_by_direct_absorption_percent": 0.0}, "ground_state": {"method": "r²SCAN+rVV10", "program": "dft", "energy_above_hull_meV_per_atom": 87, "magnetic_order": "none"}, "notes_on_the_results": {"notes": ["Every transition is moved up by 0.59 eV, which makes the least direct gap 4.86 eV, as in HSE06. The band gap in HSE06 is 4.65 eV, and without phonons nothing is absorbed between the two.", "The transition across r²SCAN+rVV10's least direct gap, at a point near k = (0.5, 0.42, 0), is allowed: its Kane energy 2|p|²/m is 1.66 eV, as a mean over polarisations. That is summed over the 2 transitions within about 0.03 eV of the lowest.", "The polarisations' onsets lie close together: their spread, from where one reaches 1 per μm to where all do, is 0.02 eV.", "Up to 12 eV, the mean ε₂, smoothed by 0.1 eV, has 5 peaks, of which the lowest in energy and the most prominent are 2.6 at 5.1 eV, 4.1 at 5.7 eV, 2.9 at 6.7 eV and 3.3 at 10.6 eV."]}, "run_times": {"this_property": ["HSE06 single point with band energies (14 atoms, 18 k-points, bands at 8 k-points): 29 s on 16 vCPUs (Intel Xeon).", "r²SCAN+rVV10 single point with independent-particle optics (14 atoms, 48 k-points, 132 bands, k·p interpolation between the k-points): 32 s on 4 vCPUs (AMD EPYC).", "r²SCAN+rVV10 single point with independent-particle optics (14 atoms, 48 k-points, 1 k-point for the optics, 35 empty bands): 20 s on 4 vCPUs (AMD EPYC).", "Together these used 11 vCPU-minutes."]}}